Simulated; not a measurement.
{"property": "capture of carriers at a defect's level", "host": "orthorhombic Si₂N₂O", "formula": "Si2N2O", "space_group": "Cmc2_1", "defect": "a vacancy of N", "symbol": "v_N", "level": "(-1/-2)", "series": ["Capture at the levels of v_N in orthorhombic Si₂N₂O", "Capture at the (-1/-2) level of v_N in orthorhombic Si₂N₂O, alone and with a neighbouring defect", "Capture at the (-1/-2) level of defects on a site of N in orthorhombic Si₂N₂O", "Capture at the (-1/-2) level of a vacancy on an anion's site, in several hosts"], "method": "Every value is calculated by DFT, and not measured, in our plane-wave PAW DFT code. Each is under its method's name: the screened hybrid HSE06; DD-r²SCAN, which is r²SCAN with a share of 1/ε∞ = 0.311 of unscreened exact exchange; the middle-range hybrid HISS; or plain r²SCAN, whose gap is too narrow. The cell has 160 sites, on r²SCAN's lattice, with one mean-value k-point and smooth cutoffs centred on 510 eV (HSE06 and HISS) and 540 eV (DD-r²SCAN and r²SCAN). Each charge's start came from a search of many sites, shapes and spins in r²SCAN and HSE06, on an earlier build. HSE06 relaxed those starts. To find two states that a downhill path joins, one charge's structure is then given the other charge and relaxed. Each method relaxed both states at those spins, and followed each along the line through the minima, with closed shells kept unpolarised. Lower electronic states were searched for at both minima's structures, and not at the other points. The points take a looser SCF tolerance than the default, which moved a test's energy by under 0.2 meV. Where the carrier leaves its orbital on the defect, the difference of the two curves is extended as a straight line. Levels have Kumagai and Oba's correction (Phys. Rev. B 89, 195205), and count from that method's own band edges. The ions beyond the cell are added, as a second vibration that a point charge displaces, to the relaxation energies, Huang–Rhys factors, light, barriers and cross-sections. Cross-sections follow Alkauskas, Yan and Van de Walle (Phys. Rev. B 90, 075202), on each method's anharmonic curves. All take HSE06's electron–phonon coupling with the bands within 26 meV of the edge, uncorrected for the cell's charge, and a point charge's Sommerfeld factor at HSE06's harmonic mean mass. That analysis is by our own code. There is no spin–orbit coupling, dispersion term, vibrational entropy or narrowing of the gap by vibrations.", "lab_check": {"result": "This kind missed most of the marks that were set before it was compared with measurements. Only its levels passed. The figures are HSE06's, mostly for Si, Ge and GaN, and no gate oxide or silicon nitride was checked.", "levels": "Passed in HSE06 and DD-r²SCAN, and missed in the other two. 55 of 57 were found, and missed by 0.13 eV on average (10% of the gap), and by up to 0.67. DD-r²SCAN's missed by 0.13, HISS's by 0.18 and r²SCAN's by 0.28. Differences within a host missed by 0.14 eV, which is 90% of their mean size, though those over 0.2 eV had the right sign in 93% of pairs. The only three in oxides (Ga₂O₃ and ZnO) were all about 0.4 eV too shallow (34 to 71% of their depth). HSE06's gaps of GaN and AlN are 8% too narrow, and the other hybrids' 5 to 16% too wide. Oxides' gaps may be further off.", "relaxation_energies": "Missed. 20 were too large by 0.17 eV on average (53% of the measured mean), as an offset and not a factor, and the other hybrids' were larger still. In GaN about 0.07 eV of that comes from how the measured ones are defined. Changes within a host were good to 28%, and those over 0.1 eV had the right sign in 96% of pairs. Ten phonon energies were 37% too low, largely as they leave out the ions beyond the cell.", "light": "Missed. All 16 energies were too low, by 0.45 eV on average (17%; DD-r²SCAN's missed by 12% and HISS's by 11%) and by up to 1.3 in ZnO, though changes over 0.2 eV within a host all had the right sign. Ten widths in GaN were within 11% on average, but their order was unreliable.", "cross_sections": "Missed badly. 30 of 44 got a value. The 16 that release under three times their relaxation energy were off by a median factor of 10, and by up to 10⁵. The other 14 were off by a median factor of about 6,000, and by up to 10¹⁰ or more, nearly all too low, as were all 7 at attractive centres.", "barriers": "Missed. The cross-sections' own had a value for only 11, which missed by 0.02 eV on average, or as much as their size. Of the 16 classical barriers on the curves, 8 were under 0.1 eV, and the rest were 0.12 to 2.3 eV. So a high barrier or a small cross-section here doesn't show that the real capture is slow."}, "known_error": "A random sample, of 69 levels of 25 defects, was repeated in HSE06 in a cell about twice as large, at one k-point. In gaps over 2 eV the levels moved by 0.3% of the gap on average, the relaxation energies by 1.5% of their mean and the barriers by 5% of theirs. In narrower gaps those were 1.3%, 7% and 27%, the last mostly in a few cases. Cross-sections typically moved under twofold, but at worst by over 10⁵ (in Ge). By the later, fuller set of those repeats, about one in nine distances between the minima, and one in seven Huang–Rhys factors, moved by 10% or more. Searching 26 crossings in all coordinates changed their barriers by about 20% of their mean, and lowered 5 by over 0.1 eV. In a small cell, VASP's HSE06 repeated 172 sums of the two relaxation energies to 0.3% of their mean in the wider gaps, and to 0.5% in the narrower. In one more it ended in another electronic state, and was 55% higher. A barrier that rests on an extended curve is rough. Searching 61 defects again, with three times the random moves, found a lower state at 7 of their 183 stable charges (4%).", "definitions": "Q is the mass-weighted distance along the straight line from the higher charge's minimum (x = 0) to the lower's (x = 1). A charge's relaxation energy is its energy at the other's structure above its own minimum. Its phonon energy is from the cell's curvature along Q about that minimum, and its Huang–Rhys factor counts the phonons in its relaxation. A barrier on the curves is the least classical energy at which the two states meet, with the carrier at its band's edge. Tunnelling or a crossing off the line can make a real activation energy far lower, and a repulsive centre's field adds to it. Marcus's is (released − λ)²/4λ, for the mean relaxation energy λ, where the two are within twofold. A capture is inverted if it releases more than the final charge's relaxation energy. Light's energies are vertical ones, between the level and that band's edge. They're given where they lie in the gap and both charges keep the carrier on the defect, and don't show that it glows. A width is at half height, for a Gaussian. It takes one vibration along the line for all those in the cell, and so is narrower than they would give wherever soft and stiff ones both take part. A cross-section is for direct capture by many phonons alone, into one final structure, and is the coefficient over √(3kT/m), with the density-of-states mass. It leaves out capture through excited or hydrogen-like states, other vibrations, Auger capture and light, so a real one can be far larger. The carrier is taken to be in its band, though many oxides trap holes by themselves. A host's atom between the sites, with an empty site beside it, has sometimes just swung aside by about 1 Å, with its bonds whole. A small v is a vacancy.", "band_gap_eV": {"HSE06": 6.6, "DD-r²SCAN": 8.05, "HISS": 7.43, "r²SCAN": 5.63}, "level_above_valence_band_eV": {"HSE06": 6.13, "DD-r²SCAN": 7.05, "HISS": 6.8, "r²SCAN": 5.37}, "distance_between_the_minima_u½Å": {"HSE06": 1.55, "DD-r²SCAN": 1.48, "HISS": 1.47, "r²SCAN": 1.52}, "longest_move_of_an_atom_Å": {"HSE06": 0.12, "DD-r²SCAN": 0.11, "HISS": 0.11, "r²SCAN": 0.12}, "part_of_each_relaxation_energy_from_ions_beyond_the_cell_eV": 0.24, "states": [{"charge": -1, "net_spin_μB": 0, "structure_in_HSE06": "A 3-fold site of N is empty. Of the host's other atoms, these have drawn together: Si–Si from 2.96 to 2.46 Å and Si–Si from 2.94 to 2.47 Å.", "relaxation_energy_eV": {"HSE06": 0.98, "DD-r²SCAN": 1.01, "HISS": 1.01, "r²SCAN": 0.95}, "phonon_energy_meV": {"HSE06": 50, "DD-r²SCAN": 54, "HISS": 54, "r²SCAN": 50}, "Huang_Rhys_factor": {"HSE06": 16.0, "DD-r²SCAN": 16.0, "HISS": 16.0, "r²SCAN": 16.0}}, {"charge": -2, "net_spin_μB": 1, "structure_in_HSE06": "A 3-fold site of N is empty. Of the host's other atoms, these have drawn together: Si–Si from 2.96 to 2.38 Å and Si–Si from 2.94 to 2.37 Å.", "relaxation_energy_eV": {"HSE06": 0.91, "DD-r²SCAN": 0.96, "HISS": 0.96, "r²SCAN": 0.88}, "phonon_energy_meV": {"HSE06": 49, "DD-r²SCAN": 53, "HISS": 54, "r²SCAN": 50}, "Huang_Rhys_factor": {"HSE06": 15.0, "DD-r²SCAN": 15.0, "HISS": 15.0, "r²SCAN": 15.0}}], "electron_capture": {"reaction": "v_N(-1) + e⁻ → v_N(-2)", "centre": "repulsive", "energy_released_eV": {"HSE06": 0.47, "DD-r²SCAN": 1.0, "HISS": 0.63, "r²SCAN": 0.26}, "barrier_on_the_curves_eV": {"HSE06": 0.06, "DD-r²SCAN": 0.0, "HISS": 0.03}, "Marcus's_barrier_eV": {"HSE06": 0.06, "DD-r²SCAN": 0.0, "HISS": 0.03, "r²SCAN": 0.12}, "absorbed_light_that_frees_the_carrier_eV": {"HSE06": 1.44, "DD-r²SCAN": 2.01, "HISS": 1.64, "r²SCAN": 1.21}, "direct_multiphonon_cross_section_at_300_K_cm²": {"HSE06": 7.3e-19, "DD-r²SCAN": 4e-18, "HISS": 1.5e-18, "r²SCAN": 8.1e-20}, "its_range_among_the_hybrids_in_decades": 0.7, "in_HSE06": {"coupling_eV_per_u½Å": 0.053, "coupling_taken_at": "v_N(-2)", "Sommerfeld_factor_at_300_K": 0.00042, "coefficient_at_300_K_cm³_per_s": 1.3e-11, "cross_section_cm²": {"150 K": 6.1e-20, "450 K": 2.4e-18}, "its_activation_energy_near_300_K_eV": 0.08}}, "hole_capture": {"reaction": "v_N(-2) + h⁺ → v_N(-1)", "centre": "attractive", "energy_released_eV": {"HSE06": 6.13, "DD-r²SCAN": 7.05, "HISS": 6.8, "r²SCAN": 5.37}, "barrier_on_the_curves_eV": {"HSE06": "over 2.5", "DD-r²SCAN": "over 2.5", "HISS": "over 2.5", "r²SCAN": "over 2.5"}, "Marcus's_barrier_eV": {"HSE06": "over 2.5", "DD-r²SCAN": "over 2.5", "HISS": "over 2.5", "r²SCAN": "over 2.5"}, "emitted_light_eV": {"HSE06": 5.15, "DD-r²SCAN": 6.04, "HISS": 5.79, "r²SCAN": 4.42}, "its_width_at_0_K_eV": {"HSE06": 0.62, "DD-r²SCAN": 0.64, "HISS": 0.64, "r²SCAN": 0.61}, "absorbed_light_that_frees_the_carrier_eV": {"DD-r²SCAN": 8.01}, "doubts_on_the_cross_section": "In HSE06 the capture releases over three times its relaxation energy, where one vibration gives far too little, and other routes usually take over. An attractive centre often captures much faster through its hydrogen-like states.", "direct_multiphonon_cross_section_at_300_K_cm²": {"HSE06": "under 1e-24", "DD-r²SCAN": "under 1e-24", "HISS": "under 1e-24", "r²SCAN": "under 1e-24"}, "in_HSE06": {"coupling_eV_per_u½Å": 0.036, "coupling_taken_at": "v_N(-1)", "Sommerfeld_factor_at_300_K": 82.0}}, "agreement_between_methods": {"the_level_lies": {"in the gap's upper half": "HSE06, DD-r²SCAN, HISS and r²SCAN"}, "the_lower_barrier_on_the_curves_is": {"the electron's": "HSE06, DD-r²SCAN, HISS and r²SCAN"}, "the_electron's_capture_is": {"not inverted": "HSE06, HISS and r²SCAN", "inverted": "DD-r²SCAN"}, "the_hole's_capture_is": {"inverted": "HSE06, DD-r²SCAN, HISS and r²SCAN"}, "range_of_λ_among_the_hybrids_as_percent_of_its_mean": 5}, "atoms_in_HSE06": {"orbital_that_takes_the_carrier": "By Löwdin's projections at x = 0.5 and one k-point, which can make like atoms differ, it has 31% on Si1 (mostly p), 18% on Si2 (mostly p), 13% on Si3 (mostly p) and 6% on N1 (mostly s), and 2% on the half of the atoms that is furthest from the defect.", "bonds_and_near_distances_that_change_most_Å_from_-1_to_-2": ["Si2–Si3 3.262 → 3.094", "Si3–Si1 2.465 → 2.367", "Si2–Si1 2.456 → 2.376", "Si1–N2 1.925 → 1.984", "Si1–N1 1.834 → 1.878", "Si1–O1 1.680 → 1.723", "Si2–O2 1.648 → 1.688"], "shortest_distances_between_a_vacancy's_neighbours_Å": ["Si–Si 2.47 → 2.37 (2.94 in the perfect crystal)", "Si–Si 2.46 → 2.38 (2.96 in the perfect crystal)", "Si–Si 3.26 → 3.09 (3.04 in the perfect crystal)"], "columns": "atom | place at x = 0, in Å from the defect's middle | move to x = 1, in Å | moments at x = 0 and 1, in μB | Bader charges likewise", "nearest_atoms": ["Si1 | 0.26 0.07 1.21 | -0.07 -0.05 -0.03 | 0.00 0.26 | 2.50 2.29", "Si2 | -0.91 1.30 -0.56 | 0.11 -0.05 -0.03 | 0.00 0.17 | 2.12 1.88", "Si3 | 0.55 -1.61 -0.56 | -0.02 0.08 -0.01 | 0.00 0.14 | 1.93 1.74", "O1 | 1.84 0.47 1.63 | -0.04 -0.04 0.01 | 0.00 0.01 | -1.69 -1.69", "N1 | -0.12 -1.31 2.35 | 0.05 -0.05 0.07 | 0.00 0.05 | -2.37 -2.38", "O2 | -2.51 0.92 -0.49 | 0.05 0.01 -0.05 | 0.00 0.01 | -1.70 -1.70", "N2 | -0.55 1.40 2.35 | 0.00 0.02 0.04 | 0.00 0.03 | -2.34 -2.35"]}, "curves_in_HSE06": {"columns": "x | Q in u½Å | the cell's energy in eV above its own minimum, of v_N(-1) | of v_N(-2). Brackets mark a point that the curve leaves out, as one charge's electrons are changing their state there or before it, and a dash one that wasn't obtained.", "points": ["-1.92 | -2.98 | 2.591 | –", "-1.40 | -2.17 | 1.394 | –", "-0.91 | -1.41 | 0.597 | (2.064)", "-0.44 | -0.68 | 0.139 | 1.310", "0.00 | 0.00 | 0.000 | 0.664", "0.25 | 0.39 | 0.046 | 0.381", "0.50 | 0.77 | 0.183 | 0.172", "0.75 | 1.16 | 0.412 | 0.044", "1.00 | 1.55 | 0.733 | 0.000", "1.45 | 2.24 | 1.542 | 0.144", "1.92 | 2.97 | 2.679 | 0.603", "2.39 | 3.70 | 4.147 | 1.399", "2.90 | 4.48 | 6.008 | 2.595"]}, "host_crystal": {"primitive_cell_Å": ["0.0000 0.0000 4.8559", "4.4423 2.7505 0.0000", "-4.4423 2.7505 0.0000"], "supercell_matrix": [[-2, 2, 1], [-2, -2, -1], [0, -2, 1]], "nearest_image_Å": 13.5, "means_over_directions_in_r²SCAN": {"optical_permittivity": 3.21, "static_permittivity": 5.98, "mean_longitudinal_optical_phonon_meV": 130}, "masses_of_one_band_and_valley_in_HSE06": {"electron": {"density_of_states": 0.46, "harmonic_mean": 0.46}, "hole": {"density_of_states": 2.3, "harmonic_mean": 2.3}}}, "run_times": ["HSE06 relaxation and search for lower electronic states in our DFT code, 3 runs (159 atoms): 21 to 27 s each on one H100.", "HSE06 in our DFT code: both charges' relaxations, the points of both curves, and the searches for lower electronic states (159 atoms): 119 s on one H100.", "HSE06 relaxation of the perfect supercell, and band edges in the primitive cell, in our DFT code (160 atoms): 15 s on one H200.", "HSE06 electron–phonon couplings with the band edges in our DFT code (159 atoms): 117 s on one H100.", "DD-r²SCAN in our DFT code: both charges' relaxations, the points of both curves, and the searches for lower electronic states (159 atoms): 175 s on one H100.", "DD-r²SCAN relaxation of the perfect supercell, and band edges in the primitive cell, in our DFT code (160 atoms): 26 s on one H200.", "HISS in our DFT code: both charges' relaxations, the points of both curves, and the searches for lower electronic states (159 atoms): 169 s on one H100.", "HISS relaxation of the perfect supercell, and band edges in the primitive cell, in our DFT code (160 atoms): 36 s on one H200.", "r²SCAN in our DFT code: both charges' relaxations, the points of both curves, and the searches for lower electronic states (159 atoms): 1,850 s on 32 vCPUs (Intel Xeon).", "r²SCAN relaxation of the perfect supercell, and band edges in the primitive cell, in our DFT code (160 atoms): 18 s on 32 vCPUs (AMD EPYC)."]}